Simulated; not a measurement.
{"formula": "Pt9CuIn2", "space_group": "P4/mmm", "property": "electric field gradients and quadrupole couplings", "method": {"name": "r²SCAN", "program": "dft", "known_error": "These runs use's own PAW data, which differ from the ground state's."}, "notes": ["The gradients are for atoms at rest. Vzz is the tensor's principal value of largest size. A coupling is the size of eQVzz/h, for the isotope's tabulated quadrupole moment Q (Stone, IAEA, INDC(NDS)-0833, 2021). A site's number counts its element's sites in the structure's order.", "Spin–orbit coupling is left out, which can move the gradients at and beside Pt and In. In our tests it moved some heavy elements' by next to nothing, and Bi's in Bi₂Se₃ by over half."], "caution": "Some of these results are doubtful; see the notes after them.", "values": {"sites": {"Pt1": {"Vzz_1e21_V_per_m2": -4.01, "asymmetry": 0.0, "Vzz_axis": "along c"}, "Pt2": {"Vzz_1e21_V_per_m2": -11.0, "asymmetry": 0.11, "Vzz_axis": "at right angles to c"}, "Pt3": {"Vzz_1e21_V_per_m2": -10.3, "asymmetry": 0.0, "Vzz_axis": "along c"}, "Pt4": {"Vzz_1e21_V_per_m2": -6.68, "asymmetry": 0.14, "Vzz_axis": "at right angles to c"}, "Cu": {"Vzz_1e21_V_per_m2": 0.3, "asymmetry": 0.0, "isotope": "63Cu", "quadrupole_coupling_size_MHz": 1.61, "highest_NQR_line_MHz": 0.803}, "In": {"Vzz_1e21_V_per_m2": 0.32, "asymmetry": 0.0, "isotope": "115In", "quadrupole_coupling_size_MHz": 6.04, "highest_NQR_line_MHz": 1.01}}}, "structure": {"cell": {"a": 3.971, "c": 11.874}, "sites": [["Pt", "1a", 0, 0, 0], ["Pt", "2e", 0, 0.5, 0.5], ["Pt", "2g", 0, 0, 0.329], ["Pt", "4i", 0, 0.5, 0.157], ["Cu", "1c", 0.5, 0.5, 0], ["In", "2h", 0.5, 0.5, 0.3278]], "relaxed_in": "r²SCAN", "starting_structure": "a calculated one from the Alexandria database"}, "ground_state": {"method": "r²SCAN", "program": "dft", "energy_above_hull_meV_per_atom": 23, "magnetic_order": "none"}, "notes_on_the_results": {"notes": ["At Pt1, a coarser mesh of k-points changes the gradient by 22%.", "By Löwdin's projections in the DFT code, Pt2's d orbitals hold 9.02 electrons, and dxy + dx²−y² − (dxz + dyz)/2 − dz² is +0.05, with z along the axis of Vzz; Pt3's d orbitals hold 9.04 electrons, and dxy + dx²−y² − (dxz + dyz)/2 − dz² is +0.05, with z along the axis of Vzz; Pt4's d orbitals hold 9.01 electrons, and dxy + dx²−y² − (dxz + dyz)/2 − dz² is +0.08, with z along the axis of Vzz. These counts move charge from anions to cations, so they compare only between sites with like neighbours, and to about 0.03 electron. A positive imbalance makes Vzz more positive, but uneven p orbitals, which aren't counted, often outweigh it.", "The gradient at Pt1, Pt2, Pt3 and Pt4 is what is left of large parts that cancel.", "At Cu and In, a coarser mesh of k-points may change the gradient by up to a quarter, or by 0.04 × 10²¹ V/m² where it is small.", "We haven't compared a gradient at Pt1, Pt2, Pt3 and Pt4 with measurement, so the known error doesn't cover it."]}, "run_times": {"this_property": ["r²SCAN single point with electric field gradients (12 atoms, 1,014 k-points): 71 s on 4 vCPUs (Intel Xeon).", "r²SCAN single point with electric field gradients on a coarser k-mesh as a check (12 atoms, 486 k-points): 48 s on 4 vCPUs (Intel Xeon).", "r²SCAN single point (12 atoms, 486 k-points): 40 s on 4 vCPUs (AMD EPYC).", "Together these used 11 vCPU-minutes."]}}